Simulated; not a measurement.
{"formula": "La3Ru4P4", "space_group": "Immm", "property": "Mössbauer parameters", "of": {"nucleus": "99Ru"}, "method": {"name": "r²SCAN", "program": "dft", "known_error": "In our tests its isomer shifts missed 11 measured ones by 0.06 mm/s on average, of a range of 1.9."}, "notes": ["The parameters are for atoms at rest. Velocities are for the γ ray of 89.4 keV. The coupling is eQVzz, for the excited level's tabulated quadrupole moment Q of +231 mb (Stone, IAEA, INDC(NDS)-0833, 2021). A site's number counts its element's sites in the structure's order.", "The isomer shift is against Ru metal, from the density at the nucleus by a straight line that is fitted to the measured shifts of 11 sites. Four of those are complex ions, which we calculated in salts of our own choice. We haven't compared this nucleus's calculated couplings with measured ones."], "values": {"sites": {"Ru1": {"isomer_shift_mm_per_s": -0.4, "quadrupole_coupling_mm_per_s": 0.43, "Vzz_1e21_V_per_m2": 5.57, "asymmetry": 0.17, "Vzz_axis": "along c"}, "Ru2": {"isomer_shift_mm_per_s": -0.24, "quadrupole_coupling_mm_per_s": 0.87, "Vzz_1e21_V_per_m2": 11.3, "asymmetry": 0.07, "Vzz_axis": "along b"}}, "mean_isomer_shift_mm_per_s": -0.32}, "structure": {"cell": {"a": 4.095, "b": 4.165, "c": 23.98}, "sites": [["La", "2a", 0, 0, 0], ["La", "4j", 0.5, 0, 0.1435], ["Ru", "4i", 0, 0, 0.2493], ["Ru", "4j", 0.5, 0, 0.4004], ["P", "4i", 0, 0, 0.4491], ["P", "4j", 0.5, 0, 0.2993]], "relaxed_in": "r²SCAN", "starting_structure": "a calculated one from the Open Quantum Materials Database"}, "ground_state": {"method": "r²SCAN", "program": "dft", "energy_above_hull_meV_per_atom": 91, "magnetic_order": "none"}, "notes_on_the_results": {"notes": ["By Löwdin's projections, Ru1's d orbitals hold 7.49 electrons, and dxy + dx²−y² − (dxz + dyz)/2 − dz² is −0.30, with z along the axis of Vzz; Ru2's d orbitals hold 7.56 electrons, and dxy + dx²−y² − (dxz + dyz)/2 − dz² is −0.31, with z along the axis of Vzz. These counts move charge from anions to cations, so they compare only between sites with like neighbours, and to about 0.03 electron. A positive imbalance makes Vzz more positive, but uneven p orbitals, which aren't counted, often outweigh it."]}, "run_times": {"this_property": ["r²SCAN single point with electric field gradients (11 atoms, 960 k-points): 17 s on 16 vCPUs (AMD EPYC).", "r²SCAN single point with electric field gradients (11 atoms, 480 k-points): 28 s on 4 vCPUs (AMD EPYC).", "r²SCAN single point (11 atoms, 480 k-points): 43 s on 4 vCPUs (AMD EPYC).", "Together these used 9.3 vCPU-minutes."]}}